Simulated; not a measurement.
{"formula": "TlAgCo2Cl6", "space_group": "C2/c", "property": "relaxed structure and formation energy", "method": {"name": "r²SCAN+U+rVV10 (U = 2.3 eV on Co)", "program": "our DFT code", "known_error": "On oxides and halides with a U in our tests, it missed measured formation enthalpies by 0.03 eV per atom and volumes by 2% on average. Its competing phases and elements may have used any of our builds. Put on one zero, their energies agreed within 0.13 meV per atom in nine of ten, but about one magnetic run in fifty ended in another state."}, "notes": ["A learned potential took the relaxation's first steps, and DFT finished it. No distortion of lower symmetry was looked for, except any that an order of spins or orbitals brings, so the crystal may be unstable against one.", "The values with spin–orbit coupling rest on a further run, with no atom moved and the spins started along c. All the others leave it out. In our tests on six compounds, our DFT code and VASP differed by 0.01 eV per atom on average in the coupling's effect on the formation energy.", "The hull is built from a list of measured and predicted phases of these elements, in the same method. Most of those were relaxed by a learned potential and then loosely by DFT, which in a few left the potential's cell as it was.", "The energies of the metals with a U, and of O₂, F₂ and Cl₂, each have a shift that is fitted to measured formation enthalpies.", "A label such as Cl1 counts that element's sites, in the structure's order.", "The formation energy is relative to hcp Tl, fcc Ag, Co's fitted energy and Cl₂'s fitted energy.", "Our list of phases has no other structure of this formula, so none was compared.", "In our tests on five chlorides and bromides, the gap in r²SCAN with a U was up to 1.5 eV too narrow.", "r²SCAN+U+rVV10 can choose the wrong magnetic order, or give one to a crystal that really has none."], "caution": "Some of these results are doubtful; see the notes after them.", "values": {"formation_energy_eV_per_atom": -0.955, "energy_above_hull_meV_per_atom": 45, "band_gap_eV": 2.52, "gap_is_direct": false, "least_direct_gap_eV": 2.56, "density_g_per_cm3": 4.23, "volume_Å3_per_atom": 25.22, "magnetic_order": "antiferromagnetic", "kind_of_order_is_decided_in_this_method": true, "net_moment_μB_per_formula_unit": 0.0, "formation_energy_with_spin_orbit_eV_per_atom": -0.935, "band_gap_with_spin_orbit_eV": 2.49, "dimensions_of_bonding": 3, "is_polar": false, "nearest_neighbours_Å": {"Co–Cl": 2.24, "Ag–Cl": 2.67, "Tl–Cl": 3.1}, "neighbours": {"Tl": "8 Cl at 3.10 to 3.43 Å", "Ag": "6 Cl (2 at 2.67, 2 at 2.72 and 2 at 2.85 Å) [AgCl₆ octahedron, angles 78 to 121°]", "Co": "4 Cl at 2.24 to 2.32 Å [CoCl₄ tetrahedron, angles 102 to 114°]", "Cl1": "1 Co at 2.24 Å, 2 Ag at 2.72 and 2.85 Å and 1 Tl at 3.10 Å", "Cl2": "2 Co at 2.31 and 2.32 Å (123° apart) and 2 Tl at 3.38 and 3.43 Å", "Cl3": "1 Co at 2.25 Å, 1 Ag at 2.67 Å (Co–Cl–Ag 127°) and 1 Tl at 3.17 Å"}, "lowest_mixture_of_other_formulas": [{"formula": "TlCoCl3", "space_group": "Pnma", "share_of_atoms": 0.5, "formation_energy_eV_per_atom": -1.117, "structure_is_by_analogy": true}, {"formula": "CoCl2", "space_group": "R-3m", "share_of_atoms": 0.3, "formation_energy_eV_per_atom": -1.06, "structure_is_from": "the Materials Project"}, {"formula": "AgCl", "space_group": "Fm-3m", "share_of_atoms": 0.2, "formation_energy_eV_per_atom": -0.617, "structure_is_from": "the Materials Project"}], "energy_above_that_mixture_meV_per_atom": 45}, "structure": {"cell": {"a": 13.094, "b": 11.486, "c": 6.991, "beta": 106.37}, "sites": [["Tl", "4e", 0, 0.1989, 0.25], ["Ag", "4e", 0, 0.6115, 0.25], ["Co", "8f", 0.2132, 0.0912, 0.7561], ["Cl", "8f", 0.1086, 0.4186, 0.1402], ["Cl", "8f", 0.1349, 0.0367, -0.0001], ["Cl", "8f", 0.1591, 0.2737, 0.6645]], "relaxed_in": "r²SCAN+U+rVV10 (U = 2.3 eV on Co)", "before_relaxation": {"source": "a calculated one from the Alexandria database", "space_group": "C2/c", "cell": {"a": 13.231, "b": 11.953, "c": 7.087, "beta": 106.12}, "sites": [["Tl", "4e", 0, 0.1998, 0.25], ["Ag", "4e", 0, 0.6032, 0.25], ["Co", "8f", 0.2122, 0.0865, 0.7679], ["Cl", "8f", 0.1116, 0.4194, 0.1362], ["Cl", "8f", 0.1434, 0.0373, 0.0205], ["Cl", "8f", 0.1493, 0.2568, 0.6732]]}}, "notes_on_the_results": {"notes": ["Through its 8 Cl, Tl shares edges with 2 Tl, 3 Ag and 4 Co, and corners with 4 Co. Through its 6 Cl, Ag shares edges with 3 Tl and 2 Ag, and corners with 6 Co. Through its 4 Cl, Co shares edges with 2 Tl, and corners with 2 Tl, 3 Ag and 2 Co (Co–Cl–Co 123°).", "Occupations of the d shells' natural orbitals, out of 1 for each spin, with U = 2.3 eV on Co: Co, majority 1.00 × 3, 0.99 × 2 and minority 0.99 × 2, 0.13, 0.11, 0.10.", "The electrons with a U may settle in several states, and this is the lowest that a search found in this cell.", "The band gap is indirect, from a point near k = (0.23, 0, −0.16) to the zone-boundary point k = (0.5, 0.5, 0). The least direct gap lies at a point near k = (0.33, 0.25, −0.1). Here k is in the reciprocal axes of the conventional cell."]}, "run_times": {"relaxation_and_ground_state": ["The learned potential PET-OMat, first guess at the structure, which DFT may not use (20 atoms): 12 s on 4 vCPUs (AMD EPYC).", "Our DFT code, r²SCAN+U+rVV10 single point, 11 runs (spin-polarised): from 14 s (20 atoms, 24 k-points) to 30 s (40 atoms, 8 k-points, light settings) on 16 vCPUs, summing to 3.4 min.", "Our DFT code, r²SCAN+U+rVV10 single point, 6 runs (20 atoms, 12 k-points, light settings): from 14 s to 42 s (spin-polarised) on 4 vCPUs (Intel Xeon), summing to 3.1 min.", "Our DFT code, r²SCAN+U+rVV10 search for the lowest filling of the orbitals, 2 runs (20 atoms, 9 k-points, spin-polarised, light settings): 83 s to 4.3 min each on 4 vCPUs (Intel Xeon).", "Our DFT code, r²SCAN+U+rVV10 relaxation, 3 runs (20 atoms, spin-polarised): from 44 s (90 k-points, 2 steps) to 2.2 min (90 k-points, 4 steps) on 16 vCPUs (Intel Xeon), summing to 3.8 min.", "Our DFT code, r²SCAN+U+rVV10 single point with band energies, 3 runs (20 atoms, spin-polarised): from 24 s (12 k-points, bands at 13 k-points) to 99 s (90 k-points, bands at 40 k-points) on 16 vCPUs (Intel Xeon), summing to 3.3 min.", "Our DFT code, r²SCAN+U+rVV10+SOC single point with band energies (20 atoms, 12 k-points, bands at 13 k-points): 52 s on 16 vCPUs (Intel Xeon).", "Together these used 3.6 vCPU-hours."]}}